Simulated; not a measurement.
{"formula": "Tl2CuAsO4", "space_group": "P2_1", "property": "Raman spectrum", "method": {"name": "harmonic modes at Γ, from force constants, Born charges and Raman tensors by perturbation theory in r²SCAN, with Placzek's formula for a powder's areas at 532 nm and 300 K, off resonance", "program": "The DFT code, with our own scripts for the modes, their symmetries and their areas", "known_error": "In our tests on 40 insulators, half of 110 measured Raman lines were met within 1.4%, and nine in ten within 7%; the line of largest area was the one that is measured strongest in 8 of 10 crystals (whose spectra we took from memory), and no efficiency was set against a measured one."}, "notes": ["Strongest means of largest area. Widths aren't calculated, and a narrow line may stand taller.", "Only a few kinds of bond are examined in naming a mode's motion, so it may also stretch others.", "Copper's filled 3d levels lie too high in r²SCAN, which often makes the gap far too narrow, so the electrons' response may be several times too large.", "The vibrations are calculated without spin–orbit coupling, which can shift them with such heavy atoms.", "Stability away from Γ wasn't calculated.", "The remaining notes are on the crystal's structure and ground state.", "r²SCAN binds monovalent Cu in oxides too weakly against divalent Cu and the metal, by about 0.1 eV for each Cu atom in our test against measurement. So it makes Cu₂O unstable against CuO and Cu, though the real one is stable.", "r²SCAN puts Cu's and Ag's filled d levels too high, so such a compound's gap is typically 0.8 to 1.5 eV too narrow, and can close.", "With spin–orbit coupling a gap in r²SCAN is usually too narrow, so it needn't be nearer the real one than the gap without."], "caution": "Some of these results are doubtful; see the notes after them.", "structure": {"cell": {"a": 6.283, "b": 5.243, "c": 8.672, "beta": 98.08}, "sites": [["Tl", "2a", 0.1749, -0.0332, 0.1708], ["Tl", "2a", 0.2778, 0.5, 0.5023], ["Cu", "2a", 0.4001, 0.3792, 0.9934], ["As", "2a", 0.2153, 1.003, 0.7658], ["O", "2a", 0.0415, 0.8876, 0.8799], ["O", "2a", 0.1301, 0.959, 0.5751], ["O", "2a", 0.2384, 0.3286, 0.7997], ["O", "2a", 0.5323, 0.3781, 0.1952]], "relaxed_in": "r²SCAN", "starting_structure": "a calculated one from the Materials Project"}, "values": {"lines_allowed_by_symmetry": 45, "strongest_line_cm-1": 793, "strongest_line_percent_of_area": 11, "strongest_line_efficiency_1e-9_per_cm_per_sr": 190, "total_efficiency_1e-9_per_cm_per_sr": 1700, "lines": [{"frequency_cm-1": 30, "symmetry": "A", "area_percent_of_strongest": null, "kinetic_energy_and_motion": "Tl 83%"}, {"frequency_cm-1": 34, "symmetry": "A", "area_percent_of_strongest": null, "kinetic_energy_and_motion": "Tl 83%"}, {"frequency_cm-1": 34, "symmetry": "B", "area_percent_of_strongest": null, "kinetic_energy_and_motion": "Tl 83%"}, {"frequency_cm-1": 41, "symmetry": "A", "area_percent_of_strongest": null, "kinetic_energy_and_motion": "Tl 76%, Cu 15%"}, {"frequency_cm-1": 42, "symmetry": "B", "area_percent_of_strongest": null, "kinetic_energy_and_motion": "Tl 89%"}, {"frequency_cm-1": 44, "symmetry": "B", "area_percent_of_strongest": null, "kinetic_energy_and_motion": "Tl 95%"}, {"frequency_cm-1": 47, "symmetry": "A", "area_percent_of_strongest": null, "kinetic_energy_and_motion": "Tl 44%, Cu 26%, O 23%"}, {"frequency_cm-1": 54, "symmetry": "A", "area_percent_of_strongest": 59, "kinetic_energy_and_motion": "Tl 58%, O 20%"}, {"frequency_cm-1": 59, "symmetry": "B", "area_percent_of_strongest": 8, "kinetic_energy_and_motion": "Tl 93%"}, {"frequency_cm-1": 69, "symmetry": "A", "area_percent_of_strongest": 71, "kinetic_energy_and_motion": "Cu 45%, Tl 36%"}, {"frequency_cm-1": 71, "symmetry": "A", "area_percent_of_strongest": 84, "kinetic_energy_and_motion": "Tl 86%"}, {"frequency_cm-1": 72, "symmetry": "B", "area_percent_of_strongest": 17, "kinetic_energy_and_motion": "Tl 41%, Cu 33%, O 15%"}, {"frequency_cm-1": 77, "symmetry": "B", "area_percent_of_strongest": 27, "kinetic_energy_and_motion": "Cu 39%, Tl 21%, O 20%"}, {"frequency_cm-1": 80, "symmetry": "A", "area_percent_of_strongest": 56, "kinetic_energy_and_motion": "Tl 37%, O 30%, As 19%"}, {"frequency_cm-1": 83, "symmetry": "B", "area_percent_of_strongest": 19, "kinetic_energy_and_motion": "As 27%, O 27%, Tl 26%"}, {"frequency_cm-1": 97, "symmetry": "A", "area_percent_of_strongest": 23, "kinetic_energy_and_motion": "O 32%, As 31%, Tl 23%"}, {"frequency_cm-1": 105, "symmetry": "B", "area_percent_of_strongest": 8, "kinetic_energy_and_motion": "Cu 46%, O 39%"}, {"frequency_cm-1": 114, "symmetry": "B", "area_percent_of_strongest": 3, "kinetic_energy_and_motion": "Cu 43%, O 41%"}, {"frequency_cm-1": 136, "symmetry": "A", "area_percent_of_strongest": 16, "kinetic_energy_and_motion": "O 49%, Cu 32%, As 16%"}, {"frequency_cm-1": 136, "symmetry": "B", "area_percent_of_strongest": 17, "kinetic_energy_and_motion": "O 60%, As 22%"}, {"frequency_cm-1": 153, "symmetry": "A", "area_percent_of_strongest": 28, "kinetic_energy_and_motion": "O 66%, Cu 22%"}, {"frequency_cm-1": 169, "symmetry": "A", "area_percent_of_strongest": 11, "kinetic_energy_and_motion": "O 48%, Cu 44%"}, {"frequency_cm-1": 179, "symmetry": "B", "area_percent_of_strongest": 12, "kinetic_energy_and_motion": "O 73%, Cu 16%"}, {"frequency_cm-1": 217, "symmetry": "A", "area_percent_of_strongest": 7, "kinetic_energy_and_motion": "O 64%, As 27%"}, {"frequency_cm-1": 226, "symmetry": "B", "area_percent_of_strongest": 24, "kinetic_energy_and_motion": "O 93%"}, {"frequency_cm-1": 260, "symmetry": "A", "area_percent_of_strongest": 32, "kinetic_energy_and_motion": "O 74%"}, {"frequency_cm-1": 283, "symmetry": "B", "area_percent_of_strongest": 3, "kinetic_energy_and_motion": "O 51%, As 25%, Cu 24%"}, {"frequency_cm-1": 310, "symmetry": "A", "area_percent_of_strongest": 17, "kinetic_energy_and_motion": "O 81%, As 17%"}, {"frequency_cm-1": 321, "symmetry": "B", "area_percent_of_strongest": 18, "kinetic_energy_and_motion": "O 80%, As 19%"}, {"frequency_cm-1": 339, "symmetry": "B", "area_percent_of_strongest": 13, "kinetic_energy_and_motion": "O 82%"}, {"frequency_cm-1": 343, "symmetry": "A", "area_percent_of_strongest": 16, "kinetic_energy_and_motion": "O 84%"}, {"frequency_cm-1": 353, "symmetry": "A", "area_percent_of_strongest": 14, "kinetic_energy_and_motion": "O 76%, As 23%"}, {"frequency_cm-1": 359, "symmetry": "B", "area_percent_of_strongest": 5, "kinetic_energy_and_motion": "O 79%, As 20%"}, {"frequency_cm-1": 483, "symmetry": "B", "area_percent_of_strongest": 4, "kinetic_energy_and_motion": "O 88%"}, {"frequency_cm-1": 511, "symmetry": "A", "area_percent_of_strongest": 20, "kinetic_energy_and_motion": "O 96%"}, {"frequency_cm-1": 555, "symmetry": "A", "area_percent_of_strongest": 1, "kinetic_energy_and_motion": "O 65%, Cu 26%"}, {"frequency_cm-1": 559, "symmetry": "B", "area_percent_of_strongest": "<1", "kinetic_energy_and_motion": "O 74%, Cu 23%"}, {"frequency_cm-1": 714, "symmetry": "A", "area_percent_of_strongest": 51, "kinetic_energy_and_motion": "O 86%; stretches As–O"}, {"frequency_cm-1": 717, "symmetry": "B", "area_percent_of_strongest": 9, "kinetic_energy_and_motion": "O 84%; stretches As–O"}, {"frequency_cm-1": 786, "symmetry": "B", "area_percent_of_strongest": 24, "kinetic_energy_and_motion": "O 81%, As 19%; stretches As–O"}, {"frequency_cm-1": 790, "symmetry": "B", "area_percent_of_strongest": 24, "kinetic_energy_and_motion": "O 88%; stretches As–O"}, {"frequency_cm-1": 793, "symmetry": "A", "area_percent_of_strongest": 100, "kinetic_energy_and_motion": "O 95%; stretches As–O"}, {"frequency_cm-1": 796, "symmetry": "A", "area_percent_of_strongest": 16, "kinetic_energy_and_motion": "O 81%, As 19%; stretches As–O"}, {"frequency_cm-1": 810, "symmetry": "B", "area_percent_of_strongest": 10, "kinetic_energy_and_motion": "O 86%; stretches As–O"}, {"frequency_cm-1": 832, "symmetry": "A", "area_percent_of_strongest": 6, "kinetic_energy_and_motion": "O 79%, As 21%; stretches As–O"}], "optical_modes_by_where_symmetry_allows_them": {"Raman and infrared": "23A + 22B"}, "mean_electronic_permittivity": 4.77}, "ground_state": {"method": "r²SCAN", "program": "dft", "energy_above_hull_meV_per_atom": 29, "magnetic_order": "none"}, "notes_on_the_results": {"notes": ["Its lines under 50 cm⁻¹ aren't counted among the strongest, in the shares or in the efficiencies. They lie close to the laser's own line, and their areas go nearly as the inverse square of an unsure frequency. As calculated, and in percent of the strongest line above 50 cm⁻¹, those areas are 37 at 30, 81 at 34, 23 at 34, 47 at 41, 32 at 42, 8 at 44 and 27 at 47 cm⁻¹.", "The line at 71 cm⁻¹ is 84% as strong as the strongest, so a small error could make them change places.", "In the vibration at 793 cm⁻¹, with the largest move of an atom taken as 0.1 Å, the first-order changes of length include +0.01 to +0.11 Å for As–O (1.68 to 1.73 Å long, and changing most at 1.71) and −0.07 to 0.00 Å for Cu–O (1.83 to 1.86 Å long, and changing most at 1.83).", "For the three strongest lines above 50 cm⁻¹, the sites with at least 15% of the kinetic energy are: O4 (66%) and O1 (20%) in the A line at 793 cm⁻¹; Tl2 (85%) in the A line at 71 cm⁻¹; Cu (45%) and Tl1 (35%) in the A line at 69 cm⁻¹. An element's sites are numbered in the structure's order.", "With a least direct gap of only 2.29 eV in r²SCAN, the Raman strengths are rough, and in our test a gap of 1.2 eV gave ZnO the wrong strongest line. They grow fast as a gap narrows, so any error in the gap shows in them, and a laser of 2.33 eV that is near the real gap, or above it, gives other strengths, by resonance.", "Polar modes are given at their transverse frequencies, with only the Raman area that is scattered within about 15 cm⁻¹ of those. Their longitudinal and oblique waves scatter at other frequencies, up to 842 cm⁻¹, and are left out of the lines, the total and the shares.", "The remaining notes are on the crystal's structure and ground state.", "The crystal's relaxation moved far from the starting structure.", "Another structure of this formula, one from the Materials Project in space group P2_1/c, lies 11 meV per atom below the crystal."]}, "run_times": {"this_property": ["r²SCAN DFPT Γ-point phonons, permittivity and Born charges with their ground state (16 atoms, 60 k-points, further k-points of its own for the field's response): 43 s on 16 vCPUs (AMD EPYC).", "r²SCAN DFPT Γ-point phonons with their ground state (16 atoms, 210 k-points): 5.2 min on 16 vCPUs (Intel Xeon).", "r²SCAN DFPT Raman tensors and χ⁽²⁾ with their ground state (16 atoms, 60 k-points, further k-points of its own for the field's response): 4.5 min on 16 vCPUs (Intel Xeon).", "Together these used 2.8 vCPU-hours."]}}